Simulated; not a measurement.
{"material": "amorphous SiO₂/largely crystalline HfO₂ with an oxide layer of 75% Be and 25% Ce", "family": "dipole layers between amorphous silica and largely crystalline hafnia", "design": {"dopant": "Be", "codopant": "Ce", "share": 25}, "added_cations_1e14_per_cm2": {"Be": 5.44, "Ce": 1.81}, "method": "Learned potentials made this structure. NEP89 quenched the two films, and PET-MAD relaxed them, and then, with every mass set to 25 u, melted the middle of the stack at 5000 K, held it at 3200 K for 4.5 ps, cooled it to 1400 K in 9 ps and then to 100 K, and relaxed it. r²SCAN at 500 eV (PAW, Γ point, dipole correction) then relaxed it for up to 12 steps, towards 0.12 eV/Å. Atoms tagged 0 stayed where the potentials put them, and those tagged 2 moved as one body. The undoped stacks' and crystalline oxides' values were calculated beforehand in the DFT code, with the same PAW files. A threshold shift is the vacuum step of a blank, which is the same stack with a layer of HfO₂, less this stack's.", "check_against_measurements": "This method missed its check: for six elements, differences between mean shifts were 0.32 V off, where 0.25 was allowed and predicting no change gives 0.44. That supports a large change's direction, and not its size. The other quantities are unchecked. No measured shift was compared for Be. No measured shift was compared for Ce.", "limits": "There is no silicon channel, gate metal or fixed charge, and the layer was put at the interface by hand. The potentials have no explicit long-range electrostatics. PET-MAD's energies favour large dipoles more than r²SCAN's do, so it probably exaggerates differences between layers. The slab's free faces can set its gap. The melt's height is fixed by an assumed volume for each oxide, which the added thickness mostly repeats.", "note": "This is one small glass. Its step scatters from glass to glass by 0.6 to 1.2 V, depending on the layer, so only the mean of many is a prediction. A state's shares are as the DFT code divides it among the atoms, and another division would give other shares.", "zero_of_the_shifts": "The blank only adds HfO₂ to HfO₂, which should shift nothing, yet its vacuum step lies 0.26 ± 0.05 V from that of the stack with no layer, for an unknown cause. So the zero of these shifts is unsure by about that much, and those from the blank were mostly more negative than the measured ones. This layer's mean shift is negative from the blank and positive from the stack with no layer, so the calculation doesn't show which way it moves a threshold.", "threshold_shift_of_all_cells_V": {"mean": -0.1, "standard_error": 0.067, "cells": 124, "mean_from_the_stack_with_no_layer": 0.153}, "r2SCAN": {"vacuum_step_hafnia_less_silica_eV": -1.362, "slab_gap_eV": 1.678, "highest_filled_state_shares": {"Si": 0.0, "O": 0.95, "Hf": 0.05, "Be": 0.0, "Ce": 0.0}, "lowest_empty_state_shares": {"Si": 0.0, "O": 0.03, "Hf": 0.0, "Be": 0.0, "Ce": 0.96}, "threshold_shift_V": 0.741, "largest_force_left_eV_per_angstrom": 0.112, "dopants": {"Be": {"effective_coordination_number": 3.31, "oxygen_bond_angstrom": 1.582, "share_of_its_oxygens_on_Si": 0.63, "share_of_its_oxygens_on_Hf": 0.53}, "Ce": {"effective_coordination_number": 3.29, "oxygen_bond_angstrom": 2.148, "share_of_its_oxygens_on_Si": 0.75, "share_of_its_oxygens_on_Hf": 0.25}}, "Si_O_Si_bridges": 35, "oxygens_on_one_Si": 27, "O_O_bonds": 0}, "structure_from_the_learned_potentials": {"cell_angstrom": [10.5, 10.5, 28.0], "elements": "Si O O Si Si O O O O Si O O O Si O Si O Si O O O O Si O Si Si Si Si O O Si O O O Si Si Si Si O O O O Si O O O Si O O O O O O O O Si O O O O O O O O O Si O Si O Si O Si O O O Hf O O Hf O Hf Hf Hf O O Hf Hf O Hf O O O Hf O Hf O O O O O Hf Hf O O Hf O Hf O O O O O O Hf Hf O O Hf O O O O O Hf O Hf O O O Hf O Hf O O O Hf Hf O O Hf O O O O O O O O Be Ce O O O Be Be O Ce Be O O Be Be", "tags": "011110101110101011011100011100110011010010000101001111111101111000100001212211212121211222211211112122212211112111122122121122222212211212112121111111111111111111", "positions_angstrom": [[6.169, 8.598, 8.415], [1.667, 5.356, 13.557], [9.856, 3.041, 9.859], [8.937, 9.994, 10.992], [8.246, 3.907, 12.891], [3.147, 6.063, 6.656], [3.065, 5.251, 10.566], [7.966, 6.501, 5.912], [5.578, 8.252, 9.875], [9.099, 0.017, 18.358], [7.43, 3.263, 17.216], [3.481, 0.656, 8.075], [7.243, 2.821, 12.145], [1.668, 5.991, 7.346], [6.398, 7.659, 12.43], [1.436, 3.488, 6.047], [0.918, 0.381, 13.914], [4.473, 0.601, 11.632], [7.749, 8.847, 8.606], [5.903, 0.836, 15.862], [4.953, 0.988, 10.127], [3.014, 7.892, 10.8], [9.06, 3.06, 6.392], [9.16, 4.525, 7.037], [2.323, 1.757, 8.263], [10.381, 3.166, 11.405], [3.076, 4.94, 14.19], [2.2, 6.612, 10.39], [2.502, 4.258, 5.033], [5.231, 5.897, 5.256], [8.607, 7.675, 9.401], [7.968, 0.894, 13.658], [0.892, 1.212, 8.785], [1.892, 6.64, 8.826], [7.62, 6.667, 12.091], [9.752, 6.178, 16.663], [6.396, 6.218, 6.4], [2.378, 10.294, 13.426], [6.425, 4.864, 7.337], [9.197, 1.808, 7.426], [10.392, 10.13, 17.533], [5.918, 7.503, 7.255], [6.14, 3.351, 6.76], [2.119, 2.193, 6.711], [5.834, 2.175, 7.829], [2.882, 2.937, 9.21], [3.899, 4.96, 5.683], [4.82, 9.5, 11.83], [10.445, 3.09, 5.452], [4.702, 3.563, 6.011], [4.41, 5.437, 13.341], [2.891, 0.56, 12.066], [1.462, 3.347, 11.389], [9.54, 4.407, 12.052], [7.84, 6.689, 10.465], [2.856, 3.669, 10.653], [4.098, 3.127, 11.501], [9.129, 0.635, 9.863], [7.493, 2.953, 5.877], [8.972, 7.061, 12.872], [0.835, 6.602, 11.26], [9.523, 8.615, 10.346], [2.398, 8.677, 13.484], [9.209, 6.753, 8.243], [0.376, 6.528, 6.425], [5.028, 0.92, 8.494], [9.996, 1.997, 12.453], [9.854, 1.72, 8.908], [5.696, 10.062, 7.994], [9.309, 6.097, 6.795], [1.32, 4.409, 7.406], [9.72, 0.76, 13.526], [7.328, 10.245, 21.149], [7.135, 5.163, 12.675], [2.074, 2.51, 22.914], [5.579, 3.881, 21.439], [4.94, 6.136, 18.547], [6.292, 8.666, 15.033], [3.83, 6.465, 22.542], [8.811, 9.222, 19.305], [2.078, 3.88, 21.441], [5.394, 3.618, 12.897], [9.078, 9.131, 21.442], [3.087, 1.3, 17.148], [5.581, 5.319, 22.965], [7.182, 2.132, 18.916], [0.926, 8.32, 17.898], [7.327, 7.719, 20.958], [0.33, 6.466, 22.542], [0.325, 7.718, 20.957], [9.078, 7.761, 22.915], [2.201, 8.991, 19.283], [3.894, 7.776, 18.762], [5.58, 0.07, 22.964], [5.886, 9.817, 17.236], [5.996, 6.253, 15.785], [5.484, 0.998, 18.632], [7.5, 5.64, 18.182], [2.075, 7.76, 22.917], [3.151, 0.449, 14.729], [2.077, 9.13, 21.443], [7.33, 6.466, 22.541], [3.823, 7.718, 20.958], [5.946, 3.054, 14.752], [0.328, 1.217, 22.539], [0.328, 10.244, 21.151], [1.21, 0.552, 16.064], [4.388, 3.449, 17.03], [2.122, 3.447, 19.245], [9.871, 4.661, 17.295], [0.324, 2.468, 20.955], [8.583, 6.574, 15.665], [8.854, 3.763, 19.357], [0.198, 3.022, 18.75], [7.631, 7.498, 18.877], [9.078, 0.069, 22.965], [3.822, 2.468, 20.956], [4.264, 1.974, 15.53], [0.33, 4.995, 21.152], [2.079, 0.068, 22.966], [2.296, 6.783, 17.9], [5.576, 2.511, 22.91], [9.661, 7.176, 18.018], [5.768, 4.951, 17.275], [2.081, 5.318, 22.967], [3.829, 1.217, 22.54], [9.075, 2.511, 22.911], [3.828, 4.994, 21.152], [5.576, 7.76, 22.913], [9.078, 3.882, 21.439], [9.731, 9.991, 12.422], [7.329, 1.217, 22.538], [3.828, 10.244, 21.152], [0.592, 2.125, 17.158], [3.24, 5.799, 15.578], [5.578, 9.132, 21.441], [3.881, 2.411, 18.709], [7.324, 2.47, 20.955], [5.632, 3.523, 19.276], [7.709, 1.952, 15.425], [9.079, 5.32, 22.965], [5.759, 8.781, 19.238], [7.329, 4.997, 21.149], [1.657, 9.147, 16.299], [7.346, 10.149, 11.415], [9.256, 1.376, 19.202], [4.321, 8.668, 16.986], [7.265, 8.327, 17.168], [4.327, 8.474, 10.716], [0.533, 7.142, 13.233], [3.372, 3.335, 14.256], [9.67, 1.031, 15.214], [7.802, 0.504, 17.473], [2.107, 6.27, 16.475], [7.233, 7.339, 15.848], [5.421, 1.328, 12.733], [4.774, 7.628, 14.44], [6.283, 8.974, 11.551], [0.672, 6.599, 15.97], [8.503, 3.527, 14.42], [8.46, 4.425, 17.982], [7.016, 1.146, 12.45]]}, "structure_after_r2SCAN": {"cell_angstrom": [10.5, 10.5, 28.0], "elements": "Si O O Si Si O O O O Si O O O Si O Si O Si O O O O Si O Si Si Si Si O O Si O O O Si Si Si Si O O O O Si O O O Si O O O O O O O O Si O O O O O O O O O Si O Si O Si O Si O O O Hf O O Hf O Hf Hf Hf O O Hf Hf O Hf O O O Hf O Hf O O O O O Hf Hf O O Hf O Hf O O O O O O Hf Hf O O Hf O O O O O Hf O Hf O O O Hf O Hf O O O Hf Hf O O Hf O O O O O O O O Be Ce O O O Be Be O Ce Be O O Be Be", "tags": "011110101110101011011100011100110011010010000101001111111101111000100001212211212121211222211211112122212211112111122122121122222212211212112121111111111111111111", "positions_angstrom": [[6.169, 8.598, 8.415], [1.886, 5.537, 13.554], [9.936, 3.068, 9.814], [9.009, 10.019, 10.991], [8.404, 3.988, 12.797], [3.147, 6.063, 6.656], [3.196, 5.337, 10.505], [7.966, 6.501, 5.912], [5.621, 8.277, 9.896], [9.389, 0.224, 18.251], [7.729, 3.455, 17.101], [3.481, 0.656, 8.075], [7.399, 2.895, 12.07], [1.668, 5.991, 7.346], [6.5, 7.72, 12.42], [1.436, 3.488, 6.047], [1.072, 0.381, 13.856], [4.6, 0.672, 11.626], [7.749, 8.847, 8.606], [6.14, 1.009, 15.779], [5.038, 1.016, 10.113], [3.053, 8.001, 10.725], [9.06, 3.06, 6.392], [9.16, 4.525, 7.037], [2.323, 1.757, 8.263], [10.525, 3.241, 11.329], [3.315, 5.118, 14.126], [2.285, 6.674, 10.366], [2.502, 4.258, 5.033], [5.231, 5.897, 5.256], [8.639, 7.708, 9.381], [8.149, 1.007, 13.603], [0.892, 1.212, 8.785], [1.892, 6.64, 8.826], [7.727, 6.74, 12.061], [10.048, 6.383, 16.571], [6.396, 6.218, 6.4], [2.557, 10.378, 13.382], [6.425, 4.864, 7.337], [9.197, 1.808, 7.426], [10.675, 10.314, 17.43], [5.918, 7.503, 7.255], [6.14, 3.351, 6.76], [2.119, 2.193, 6.711], [5.834, 2.175, 7.829], [2.933, 2.957, 9.169], [3.899, 4.96, 5.683], [4.918, 9.562, 11.85], [10.445, 3.09, 5.452], [4.702, 3.563, 6.011], [4.622, 5.612, 13.25], [3.013, 0.653, 12.011], [1.597, 3.463, 11.339], [9.679, 4.49, 11.942], [7.886, 6.721, 10.442], [2.99, 3.747, 10.584], [4.263, 3.234, 11.406], [9.122, 0.665, 9.864], [7.493, 2.953, 5.877], [9.082, 7.168, 12.802], [0.956, 6.661, 11.296], [9.571, 8.65, 10.31], [2.63, 8.768, 13.467], [9.209, 6.753, 8.243], [0.376, 6.528, 6.425], [5.028, 0.92, 8.494], [10.188, 2.072, 12.391], [9.854, 1.72, 8.908], [5.696, 10.062, 7.994], [9.309, 6.097, 6.795], [1.32, 4.409, 7.406], [9.891, 0.854, 13.465], [7.648, 10.487, 21.023], [7.277, 5.233, 12.622], [2.394, 2.752, 22.788], [5.898, 4.123, 21.313], [5.297, 6.367, 18.418], [6.571, 8.855, 14.918], [4.15, 6.707, 22.416], [9.109, 9.421, 19.187], [2.398, 4.122, 21.315], [5.556, 3.755, 12.802], [9.397, 9.373, 21.316], [3.37, 1.474, 17.071], [5.901, 5.561, 22.839], [7.486, 2.344, 18.814], [1.224, 8.518, 17.841], [7.647, 7.961, 20.832], [0.65, 6.708, 22.416], [0.645, 7.96, 20.831], [9.398, 8.003, 22.789], [2.525, 9.225, 19.171], [4.205, 7.975, 18.662], [5.9, 0.312, 22.838], [6.177, 10.012, 17.152], [6.317, 6.445, 15.675], [5.789, 1.218, 18.542], [7.822, 5.835, 18.018], [2.395, 8.002, 22.791], [3.331, 0.628, 14.633], [2.397, 9.372, 21.317], [7.65, 6.708, 22.415], [4.143, 7.96, 20.832], [6.173, 3.203, 14.638], [0.648, 1.459, 22.413], [0.648, 10.486, 21.025], [1.453, 0.721, 15.978], [4.696, 3.62, 16.912], [2.43, 3.662, 19.117], [10.163, 4.85, 17.147], [0.644, 2.71, 20.829], [8.935, 6.848, 15.534], [9.162, 3.986, 19.23], [0.507, 3.246, 18.618], [7.922, 7.683, 18.757], [9.398, 0.311, 22.839], [4.142, 2.71, 20.83], [4.504, 2.131, 15.435], [0.65, 5.237, 21.026], [2.399, 0.31, 22.84], [2.602, 6.973, 17.843], [5.895, 2.753, 22.784], [9.958, 7.349, 17.943], [6.077, 5.123, 17.169], [2.401, 5.56, 22.841], [4.148, 1.459, 22.414], [9.395, 2.753, 22.785], [4.148, 5.236, 21.026], [5.896, 8.003, 22.787], [9.398, 4.124, 21.313], [9.863, 10.06, 12.38], [7.649, 1.46, 22.412], [4.147, 10.486, 21.026], [0.884, 2.319, 17.045], [3.528, 5.972, 15.516], [5.898, 9.374, 21.315], [4.18, 2.612, 18.595], [7.644, 2.712, 20.829], [5.945, 3.756, 19.147], [7.939, 2.118, 15.347], [9.399, 5.562, 22.839], [6.06, 9.009, 19.122], [7.649, 5.239, 21.023], [1.969, 9.323, 16.246], [7.434, 10.18, 11.443], [9.558, 1.584, 19.088], [4.631, 8.833, 16.868], [7.563, 8.516, 17.058], [4.391, 8.536, 10.741], [0.652, 7.265, 13.235], [3.609, 3.513, 14.18], [9.885, 1.2, 15.134], [8.082, 0.697, 17.38], [2.407, 6.468, 16.416], [7.536, 7.551, 15.725], [5.551, 1.418, 12.71], [5.022, 7.796, 14.415], [6.37, 9.03, 11.545], [0.983, 6.798, 15.908], [8.727, 3.664, 14.322], [8.761, 4.608, 17.846], [7.149, 1.24, 12.43]]}, "run_times": ["melt and quench of 2 cells with the learned potential PET-MAD, 64 runs (162 atoms): 1,854 to 4,591 s each on 4 vCPUs (AMD EPYC, Intel Xeon).", "r²SCAN relaxation, 128 runs (162 atoms): 320 to 6,192 s each on 16 vCPUs (AMD EPYC, Intel Xeon).", "HSE06 single point, 4 runs (162 atoms): 455 to 1,738 s each on 16 vCPUs (AMD EPYC, Intel Xeon)."]}